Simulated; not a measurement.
{"formula": "SrLa3Cu4O10", "space_group": "Pm", "property": "relaxed structure and formation energy", "method": {"name": "r²SCAN", "program": "dft", "known_error": "On oxides and halides in our tests, it missed measured formation enthalpies by 0.07 eV per atom and volumes by 1% on average. Its competing phases and elements may have used one too. Put on one zero, their energies agreed within 0.13 meV per atom in nine of ten, but about one magnetic run in fifty ended in another state."}, "notes": ["A learned potential took the relaxation's first steps, and DFT finished it. No distortion of lower symmetry was looked for, except any that an order of spins or orbitals brings, so the crystal may be unstable against one.", "The hull is built from a list of measured and predicted phases of these elements, in the same method. Most of those were relaxed by a learned potential and then loosely by DFT, which in a few left the potential's cell as it was.", "In our tests the cohesive energies of 22 transition metals missed by 0.4 eV per atom on average, and a compound carries its elements' errors in proportion.", "The states at the Fermi level are averaged over about 0.1 eV.", "A label such as La1 counts that element's sites, in the structure's order.", "The formation energy is relative to fcc Sr (ferromagnetic in r²SCAN, unlike the real metal; the moments lower that metal by about 8 meV per Sr atom), double hcp La, fcc Cu and O₂ molecules.", "Our list of phases has no other structure of this formula, so none was compared.", "The relaxed crystal is itself among the listed phases, one from the Materials Project.", "Without a U, r²SCAN can turn an insulating oxide or halide with moments into a metal.", "r²SCAN can give a metal moments that are too large, or that the real one lacks, and can choose the wrong order."], "structure": {"cell": {"a": 5.459, "b": 3.858, "c": 10.554, "beta": 90.13}, "sites": [["Sr", "1a", 0.0058, 0, 0.0006], ["La", "1a", 0.111, 0, 0.4984], ["La", "1a", 0.4985, 0, 0.7818], ["La", "1a", 0.6085, 0, 0.2734], ["Cu", "1b", 0.0188, 0.5, 0.7465], ["Cu", "1b", 0.0894, 0.5, 0.2459], ["Cu", "1b", 0.5201, 0.5, 0.028], ["Cu", "1b", 0.5927, 0.5, 0.5324], ["O", "1a", 0.0169, 0, 0.7376], ["O", "1a", 0.0873, 0, 0.2491], ["O", "1a", 0.5141, 0, 0.0343], ["O", "1a", 0.5866, 0, 0.535], ["O", "1b", 0.2649, 0.5, 0.9116], ["O", "1b", 0.2996, 0.5, 0.6372], ["O", "1b", 0.3665, 0.5, 0.3537], ["O", "1b", 0.7466, 0.5, 0.8499], ["O", "1b", 0.787, 0.5, 0.1458], ["O", "1b", 0.8684, 0.5, 0.4267]], "relaxed_in": "r²SCAN", "before_relaxation": {"source": "a calculated one from the Materials Project", "space_group": "Pm", "cell": {"a": 5.487, "b": 3.903, "c": 10.628, "beta": 90.15}, "sites": [["Sr", "1a", 0, 0, 0], ["La", "1a", 0.1093, 0, 0.4996], ["La", "1a", 0.492, 0, 0.782], ["La", "1a", 0.6087, 0, 0.2725], ["Cu", "1b", 0.013, 0.5, 0.746], ["Cu", "1b", 0.0921, 0.5, 0.2445], ["Cu", "1b", 0.514, 0.5, 0.0296], ["Cu", "1b", 0.593, 0.5, 0.5326], ["O", "1a", 0.0156, 0, 0.7364], ["O", "1a", 0.0907, 0, 0.2501], ["O", "1a", 0.512, 0, 0.0367], ["O", "1a", 0.5874, 0, 0.535], ["O", "1b", 0.2547, 0.5, 0.9119], ["O", "1b", 0.2996, 0.5, 0.6362], ["O", "1b", 0.3675, 0.5, 0.3533], ["O", "1b", 0.7343, 0.5, 0.8488], ["O", "1b", 0.7876, 0.5, 0.1479], ["O", "1b", 0.8687, 0.5, 0.4264]]}}, "values": {"formation_energy_eV_per_atom": -2.263, "energy_above_hull_meV_per_atom": 6, "cohesive_energy_eV_per_atom": 5.46, "band_gap_eV": 0.0, "states_at_fermi_level_per_eV_per_atom": 0.1, "unenhanced_sommerfeld_coefficient_mJ_per_K2_per_mol_of_atoms": 0.23, "density_g_per_cm3": 6.86, "volume_Å3_per_atom": 12.35, "magnetic_order": "antiferromagnetic", "kind_of_order_is_decided_in_this_method": true, "net_moment_μB_per_formula_unit": 0.0, "dimensions_of_bonding": 3, "is_polar": true, "nearest_neighbours_Å": {"Cu–O": 1.85, "La–O": 2.46, "Sr–O": 2.57}, "neighbours": {"Sr": "10 O at 2.57 to 2.87 Å", "La1, La2 and La3": "10 O at 2.46 to 2.89 Å", "Cu1, Cu3 and Cu4": "5 O (4 at 1.85 to 1.95 and 1 at 2.20 to 2.25 Å) [CuO₅ square pyramid]", "Cu2": "5 O (4 at 1.89 to 1.96 and 1 at 2.26 Å) [CuO₅ square pyramid]", "O1 and O2": "2 Cu at 1.93 Å (174 to 178° apart), 3 La at 2.58 to 2.87 Å and 1 Sr at 2.66 to 2.78 Å", "O3 and O9": "2 Cu at 1.91 to 1.96 Å (172 to 176° apart), 2 La at 2.55 to 2.67 Å and 2 Sr at 2.71 to 2.80 Å", "O4 and O6": "2 Cu at 1.92 to 1.95 Å (177 to 178° apart) and 4 La at 2.62 to 2.89 Å", "O5 and O8": "2 Cu (1 at 1.85 to 1.86 and 1 at 2.20 to 2.25 Å), 2 Sr at 2.57 to 2.87 Å and 2 La at 2.46 to 2.69 Å", "O7 and O10": "2 Cu (1 at 1.88 to 1.89 and 1 at 2.25 to 2.26 Å) and 4 La (2 at 2.46 to 2.49 and 2 at 2.83 to 2.89 Å)"}, "shortest_distances_of_other_pairs_Å": {"La–Cu": 3.24, "Cu–Cu": 3.24, "Sr–Cu": 3.26, "Sr–La": 3.55, "La–La": 3.61, "Sr–Sr": 3.86}, "lowest_mixture_of_other_formulas": [{"formula": "La2CuO4", "space_group": "I4/mmm", "share_of_atoms": 0.389, "formation_energy_eV_per_atom": -2.874, "structure_is_from": "the Materials Project"}, {"formula": "LaCu2O4", "space_group": "C2/c", "share_of_atoms": 0.389, "formation_energy_eV_per_atom": -1.852, "structure_is_from": "the Materials Project"}, {"formula": "SrCuO2", "space_group": "Cmcm", "share_of_atoms": 0.222, "formation_energy_eV_per_atom": -1.941, "structure_is_from": "the Materials Project"}], "energy_above_that_mixture_meV_per_atom": 6}, "notes_on_the_results": {"notes": ["Through its 10 O, Sr shares faces with 2 Sr, 3 La and 4 Cu, edges with 1 La and 4 Cu, and corners with 2 Sr and 8 La. Through its 10 O, La1 shares faces with 5 La and 4 Cu, edges with 1 La and 4 Cu, and corners with 2 Sr and 8 La. Through its 10 O, La2 shares faces with 2 Sr, 3 La and 4 Cu, edges with 1 La and 4 Cu, and corners with 4 Sr and 6 La. Through its 10 O, La3 shares faces with 1 Sr, 4 La and 4 Cu, edges with 1 Sr and 4 Cu, and corners with 2 Sr and 8 La. Through its 5 O, each Cu shares faces with 0 to 2 Sr and 2 to 4 La, edges with 0 to 2 Sr and 2 to 4 La, and corners with 5 Cu (Cu–O–Cu 159 to 178°)."]}, "run_times": {"relaxation_and_ground_state": ["The learned potential PET-MAD, first guess at the structure, which DFT may not use (18 atoms): 13 s on 4 vCPUs (AMD EPYC).", "r²SCAN single point, 3 runs (18 atoms): from 27 s (120 k-points, light settings) to 44 s (48 k-points, spin-polarised) on 4 vCPUs (AMD EPYC), summing to 1.8 min.", "r²SCAN single point, 15 runs: from 11 s (18 atoms, 144 k-points, light settings) to 1.8 min (36 atoms, 224 k-points, spin-polarised) on 16 vCPUs (AMD EPYC), summing to 9.2 min.", "r²SCAN relaxation, 6 runs: from 51 s (18 atoms, 420 k-points, 4 steps) to 1.8 min (36 atoms, 96 k-points, spin-polarised, 6 steps) on 16 vCPUs (AMD EPYC), summing to 6.8 min.", "r²SCAN single point with band energies (36 atoms, 224 k-points, bands at 154 k-points, spin-polarised): 5.0 min on 16 vCPUs (AMD EPYC).", "Together these used 5.7 vCPU-hours."]}}